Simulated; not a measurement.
{"formula": "MgSeO4", "space_group": "Cmcm", "property": "point defect", "of": {"defect": "O vacancy", "site": ["O", "8f", 0, 0.2444, 0.0406]}, "method": {"name": "DD-RSH-CAM supercell at one k-point, with the atoms held where r²SCAN left them after a search in PBEsol, and corrected for its size", "program": "VASP 6.6.1, with our DFT code for the band gap and the permittivities, and pydefect 0.10.1 for the correction", "known_error": "Seven anion vacancies' levels were 0.2 eV from measured ones on average."}, "notes": ["Charges from +2 to 0 were calculated, in a supercell of 96 atoms whose images lie 10.9 Å apart. There, at one mean-value k-point, away from Γ, VASP relaxed five defect structures with PBEsol, and then, with r²SCAN, the best at each charge that the defect held. A relaxation stops, often at its first step in the second functional, once it is predicted to gain under 4 meV more in the first or 8 meV in the second, and that gain is counted. One that runs out of steps may have up to 50 meV left. The size correction (after Kumagai and Oba) uses a static permittivity of 5.5 to 9.4 by axis. Of two sites it is on the one that is lowest at a charge of +2, by 0.59 eV in PBEsol. Its other charges were started only there, and on another site its levels may differ.", "In our tests on nine oxides of Zn, Cd or main-group metals, DD-RSH-CAM's gap was always wider than the measured one, by 0.7 eV on average. So this gap may be too wide, and levels may lie nearer one edge or both than is given.", "The remaining notes are on the crystal's structure and ground state.", "The gap in r²SCAN is typically 20 to 30% too narrow, by our tests."], "caution": "Some of these results are doubtful; see the notes after them.", "values": {"host_band_gap_eV": 8.07, "stable_charges": [1, 0], "further_charges_may_be_stable": true, "transition_levels": [{"charges": "+1/0", "above_valence_band_eV": 2.66, "below_conduction_band_eV": 5.41}]}, "structure": {"cell": {"a": 5.441, "b": 8.197, "c": 6.504}, "sites": [["Mg", "4a", 0, 0, 0], ["Se", "4c", 0, 0.3517, 0.25], ["O", "8f", 0, 0.2444, 0.0406], ["O", "8g", 0.2472, 0.4717, 0.25]], "relaxed_in": "r²SCAN", "starting_structure": "a calculated one from the Materials Project"}, "ground_state": {"method": "r²SCAN", "program": "our DFT code", "energy_above_hull_meV_per_atom": 0, "magnetic_order": "none"}, "notes_on_the_results": {"notes": ["VASP then ran DD-RSH-CAM on two of the defect's structures and on the perfect cell, with the atoms held. Those are the states that were stable in r²SCAN or might become so, and the hybrid hasn't tested any other charge. The valence-band top is the perfect cell's highest level, moved by r²SCAN's step from its k-point to the true top, and the gap of 8.1 eV is DD-RSH-CAM's by our DFT code. DD-RSH-CAM's share of exact exchange falls from 100% at short range to 36% at long range, which is the inverse of the crystal's electronic permittivity, and is half way between at 0.3 Å.", "As the Fermi level rises through the gap, the defect's charge goes from +1 to 0. (+1/0) lies 2.66 eV above the valence-band top and 5.41 eV below the conduction-band bottom. No negative state was found to be stable in the gap.", "Counting from the valence-band top, the study from r²SCAN's energies, in HSE06's gap of 5.3 eV, has (+1/0) at 0.93 eV. That puts (+1/0) 4.41 eV below HSE06's conduction-band bottom.", "At a charge of +1, with one unpaired electron and 82% of the atoms' spin on one O, its nearest Se (at first 1.62 Å away) moves about 0.2 Å inwards. At a charge of 0, its nearest Se (at first 1.62 Å away) moves about 0.2 Å inwards.", "At a charge of +1, DD-RSH-CAM leaves a force of 2.2 eV/Å, net of any in the perfect cell, on an atom, so that state might gain up to some tenths of an eV by relaxing.", "No run was made at a negative charge, since the search stops where PBEsol shows no level of the defect's own for more electrons, so such a state isn't ruled out.", "The study in r²SCAN has these doubts, which the hybrid hasn't tested. At a charge of +2, the Se that has lost its O may regain a fourth bond by sharing an anion from nearby. Two thirds of such vacancies relaxed to that form in our runs, but no starting structure had it, and this one may have missed it. Of eight that missed it and were repeated in a larger supercell, two reached it there, in zircon-type YVO₄ and ScVO₄, and their energies fell by 1.7 and 1.0 eV. So here the energy at +2 may be too high, and a level too low or missing."]}, "run_times": {"this_property": ["Our DFT code, r²SCAN DFPT permittivity and Born charges with their ground state (12 atoms, 60 k-points, further k-points of its own for the field's response): 11 s on 16 vCPUs (AMD EPYC).", "Our DFT code, RPA@r²SCAN dielectric matrix at one q-point with its ground state (12 atoms, 4 k-points, 1,302 empty bands, 150 eV screening cutoff): 24 s on 16 vCPUs (AMD EPYC).", "Our DFT code, DD-RSH-CAM single point (12 atoms, 45 k-points): 23 s on 16 vCPUs (AMD EPYC).", "Our DFT code, DD-RSH-CAM's screened stand-in single point with band energies (12 atoms, 45 k-points, bands at 2 k-points): 32 s on 16 vCPUs (AMD EPYC).", "Our DFT code, r²SCAN single point (12 atoms, 60 k-points): 7 s on 4 vCPUs (AMD EPYC).", "Our DFT code, HSE06 single point with band energies (12 atoms, 45 k-points, bands at 2 k-points): 25 s on 16 vCPUs (AMD EPYC).", "Our DFT code, r²SCAN single point with band energies (12 atoms, 180 k-points, bands at 4 k-points): 11 s on 4 vCPUs (AMD EPYC).", "Our DFT code, r²SCAN DFPT Γ-point phonons, permittivity and Born charges with their ground state (12 atoms, 60 k-points, further k-points of its own for the field's response): 22 s on 16 vCPUs (AMD EPYC).", "pydefect, finite-size charge corrections, 6 runs: 2 to 3 s each on 4 vCPUs, summing to 16 s.", "Its runs, timed or not, include those on the perfect crystal, and the semilocal search for the defect's structures."]}}